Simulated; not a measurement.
{"formula": "MnCu7", "space_group": "Fm-3m", "property": "plasma frequency and Fermi velocity", "method": {"name": "r²SCAN", "program": "The DFT code and BoltzTraP2 26.3.1", "known_error": "In our tests on 28 metals, its plasma frequencies missed the measured ones by 13% in the median and were mostly too high, most of all in the magnets Fe and FeSn, at 1.7 and 2.6 times the measured."}, "notes": ["BoltzTraP2 interpolated the bands from 686 irreducible k-points. The sums over the Fermi surface are at 300 K, without spin–orbit coupling. The plasma frequency is Drude's, unscreened. All electrons are taken to have one mean free path λ, which isn't calculated. Correlations that make electrons heavier are left out.", "These are the figures of the magnetic order that is given, and can change much with that order.", "The remaining notes are on the crystal's structure and ground state.", "r²SCAN can give a metal moments that are too large, or that the real one lacks, and can choose the wrong order."], "caution": "The crystal's structure or ground state is in some doubt; see the notes after the results.", "structure": {"cell": {"a": 7.248}, "sites": [["Mn", "4a", 0, 0, 0], ["Cu", "4b", 0.5, 0.5, 0.5], ["Cu", "24d", 0, 0.25, 0.25]], "relaxed_in": "r²SCAN", "starting_structure": "an ordered model of a disordered alloy, made by putting other elements into a structure from the Materials Project or the Crystallography Open Database and relaxing it with the learned potential PET-OMat"}, "values": {"plasma_frequency_eV": 5.5, "rms_fermi_velocity_1e5_m_per_s": 6.55, "resistivity_times_mean_free_path_1e-16_ohm_m2": 11.3}, "ground_state": {"method": "r²SCAN", "program": "dft", "energy_above_hull_meV_per_atom": 37, "magnetic_order": "antiferromagnetic"}, "notes_on_the_results": {"notes": ["The remaining notes are on the crystal's structure and ground state.", "In its magnetic order, a distortion strains the crystal by up to 0.5%, which is averaged out in the structure that is given."]}, "run_times": {"this_property": ["r²SCAN single point with band energies, 13 runs (16 atoms, 490 k-points, spin-polarised): from 25 s (bands at 50 k-points) to 71 s (bands at 160 k-points) on 16 vCPUs, summing to 7.7 min.", "BoltzTraP2, band interpolation and Boltzmann transport, 4 runs (16 atoms, 14 bands): from 13 s (120 irreducible k-points) to 20 s (686 irreducible k-points) on 4 vCPUs (AMD EPYC), summing to 65 s.", "Together these used 2.1 vCPU-hours."]}}